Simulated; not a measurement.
{"material": "amorphous SiO₂/largely crystalline HfO₂ with an oxide layer of 75% Te and 25% La", "family": "dipole layers between amorphous silica and largely crystalline hafnia", "design": {"dopant": "Te", "codopant": "La", "share": 25}, "added_cations_1e14_per_cm2": {"La": 1.81, "Te": 5.44}, "method": "Learned potentials made this structure. NEP89 quenched the two films, and PET-MAD relaxed them, and then, with every mass set to 25 u, melted the middle of the stack at 5000 K, held it at 3200 K for 4.5 ps, cooled it to 1400 K in 9 ps and then to 100 K, and relaxed it. r²SCAN at 500 eV (PAW, Γ point, dipole correction) then relaxed it for up to 12 steps, towards 0.12 eV/Å. Atoms tagged 0 stayed where the potentials put them, and those tagged 2 moved as one body. The undoped stacks' and crystalline oxides' values were calculated beforehand in the DFT code, with the same PAW files. A threshold shift is the vacuum step of a blank, which is the same stack with a layer of HfO₂, less this stack's.", "check_against_measurements": "This method missed its check: for six elements, differences between mean shifts were 0.32 V off, where 0.25 was allowed and predicting no change gives 0.44. That supports a large change's direction, and not its size. The other quantities are unchecked. No measured shift was compared for Te.", "limits": "There is no silicon channel, gate metal or fixed charge, and the layer was put at the interface by hand. The potentials have no explicit long-range electrostatics. PET-MAD's energies favour large dipoles more than r²SCAN's do, so it probably exaggerates differences between layers. The slab's free faces can set its gap. The melt's height is fixed by an assumed volume for each oxide, which the added thickness mostly repeats.", "note": "This is one small glass. Its step scatters from glass to glass by 0.6 to 1.2 V, depending on the layer, so only the mean of many is a prediction. A state's shares are as the DFT code divides it among the atoms, and another division would give other shares.", "zero_of_the_shifts": "The blank only adds HfO₂ to HfO₂, which should shift nothing, yet its vacuum step lies 0.26 ± 0.05 V from that of the stack with no layer, for an unknown cause. So the zero of these shifts is unsure by about that much, and those from the blank were mostly more negative than the measured ones.", "threshold_shift_of_all_cells_V": {"mean": -0.716, "standard_error": 0.081, "cells": 128, "mean_from_the_stack_with_no_layer": -0.451}, "r2SCAN": {"vacuum_step_hafnia_less_silica_eV": -0.728, "slab_gap_eV": 2.861, "highest_filled_state_shares": {"Si": 0.01, "O": 0.73, "Hf": 0.02, "Te": 0.23, "La": 0.0}, "lowest_empty_state_shares": {"Si": 0.02, "O": 0.44, "Hf": 0.02, "Te": 0.52, "La": 0.0}, "threshold_shift_V": -1.247, "largest_force_left_eV_per_angstrom": 0.26, "dopants": {"La": {"effective_coordination_number": 6.42, "oxygen_bond_angstrom": 2.465, "share_of_its_oxygens_on_Si": 0.14, "share_of_its_oxygens_on_Hf": 0.64}, "Te": {"effective_coordination_number": 3.07, "oxygen_bond_angstrom": 1.905, "share_of_its_oxygens_on_Si": 0.4, "share_of_its_oxygens_on_Hf": 0.45}}, "Si_O_Si_bridges": 43, "oxygens_on_one_Si": 10, "O_O_bonds": 0}, "structure_from_the_learned_potentials": {"cell_angstrom": [10.5, 10.5, 30.0], "elements": "Si Si O O O Si O Si Si O O Si O O Si O O O O O O Si O O Si Si Si Si O O O Si O O O O Si O Si O O O O O Si O O O Si O O Si O Si O O Si O O O Si O Si O O O O O Si O Si O O O O Hf O Hf O Hf O O Hf O Hf Hf O O Hf O O O Hf O Hf O Hf O O O Hf O Hf O Hf Hf O Hf O O O O O O O O O O O O Hf O O O O Hf Hf O O Hf O O O Hf Hf Hf O Hf O O Hf O O O Te Te O O O La O La Te O Te Te O O O Te O O O O O O O", "tags": "01101100010001111011011010111101100111011111110010010011101000001100010021211111222212222112121221111122111221211121212122121212122221222111221111111111111111111111111", "positions_angstrom": [[5.265, 9.789, 6.297], [7.608, 5.728, 9.312], [3.814, 4.542, 19.317], [4.364, 3.748, 6.702], [8.789, 5.451, 10.416], [1.404, 6.415, 12.01], [2.082, 4.79, 7.353], [4.171, 7.804, 8.311], [0.012, 1.104, 7.024], [0.931, 8.368, 14.464], [4.382, 6.175, 8.03], [0.307, 8.926, 6.033], [2.952, 1.602, 7.507], [0.308, 2.43, 13.766], [9.403, 8.135, 11.546], [5.609, 3.382, 13.47], [6.94, 5.401, 12.534], [5.263, 8.869, 7.675], [10.26, 3.816, 11.676], [9.988, 9.444, 12.319], [6.665, 4.502, 8.823], [4.006, 8.137, 11.465], [1.734, 2.93, 9.238], [0.81, 10.486, 6.136], [0.254, 9.67, 13.744], [8.231, 9.89, 6.27], [1.427, 7.609, 15.817], [6.728, 6.793, 11.766], [9.824, 4.754, 14.293], [1.494, 0.17, 13.452], [0.596, 0.721, 8.522], [6.846, 3.766, 12.55], [9.435, 4.157, 17.163], [3.448, 6.298, 5.661], [4.139, 8.991, 5.371], [7.932, 7.801, 12.162], [1.782, 1.748, 13.66], [6.791, 3.26, 10.99], [2.056, 1.378, 8.84], [2.604, 7.497, 11.968], [9.394, 8.216, 9.912], [4.114, 9.592, 12.143], [6.601, 6.673, 10.162], [5.004, 1.464, 11.693], [10.285, 4.81, 10.4], [2.619, 2.382, 12.414], [1.498, 8.148, 5.242], [10.365, 4.466, 8.829], [9.763, 3.555, 13.209], [6.758, 9.815, 5.611], [2.825, 8.132, 7.452], [5.748, 3.462, 9.765], [8.307, 6.558, 8.122], [2.994, 7.885, 5.844], [4.005, 8.074, 9.875], [2.946, 1.007, 10.147], [3.636, 2.135, 11.163], [8.932, 0.849, 6.661], [10.426, 7.016, 12.188], [9.318, 9.075, 5.343], [3.603, 5.219, 6.922], [0.397, 2.699, 6.914], [4.455, 2.186, 7.309], [5.073, 0.924, 6.472], [4.248, 3.561, 10.545], [1.208, 5.617, 10.624], [5.297, 2.321, 8.708], [10.45, 8.149, 7.451], [1.056, 3.74, 8.022], [5.246, 7.341, 12.185], [9.045, 8.014, 8.28], [8.076, 9.159, 7.702], [2.047, 5.767, 24.699], [3.489, 9.943, 18.928], [9.043, 5.766, 24.695], [9.07, 8.717, 19.366], [7.071, 4.484, 15.811], [3.744, 6.1, 20.652], [2.939, 6.873, 15.496], [7.269, 0.802, 20.583], [9.036, 2.957, 24.755], [2.042, 0.516, 24.705], [0.294, 1.808, 24.333], [0.298, 0.554, 22.749], [9.112, 3.418, 19.41], [9.05, 9.646, 23.235], [9.048, 0.518, 24.706], [0.293, 3.281, 22.946], [3.795, 7.056, 24.331], [7.431, 10.067, 19.082], [3.499, 7.043, 18.668], [5.545, 8.206, 24.758], [7.309, 6.179, 20.631], [5.54, 0.516, 24.691], [1.888, 8.567, 19.165], [7.303, 0.549, 22.749], [2.046, 4.394, 23.228], [8.874, 4.667, 21.055], [9.019, 7.26, 20.976], [2.936, 2.186, 17.988], [5.726, 3.494, 19.35], [5.522, 9.952, 21.071], [9.04, 4.392, 23.229], [7.281, 5.803, 22.749], [0.264, 6.167, 20.692], [3.73, 0.53, 20.645], [8.212, 3.068, 13.138], [5.538, 4.396, 23.232], [2.047, 2.958, 24.756], [9.06, 9.937, 21.075], [2.045, 8.208, 24.757], [8.93, 9.017, 17.156], [0.316, 9.985, 19.103], [5.73, 4.641, 21.046], [7.3, 8.527, 22.946], [1.998, 9.852, 21.082], [5.54, 5.764, 24.71], [9.066, 1.94, 20.857], [3.783, 0.547, 22.744], [1.747, 8.545, 17.052], [5.546, 9.638, 23.228], [5.538, 2.956, 24.756], [2.047, 4.676, 21.108], [3.796, 8.523, 22.938], [3.786, 4.463, 15.379], [3.79, 1.807, 24.325], [1.874, 3.502, 19.324], [3.792, 3.271, 22.93], [7.367, 4.88, 18.847], [7.294, 7.056, 24.333], [0.298, 8.527, 22.936], [0.3, 5.804, 22.744], [7.288, 3.276, 22.936], [0.322, 0.822, 20.599], [0.298, 7.06, 24.327], [2.047, 9.644, 23.23], [3.799, 5.8, 22.747], [3.858, 5.375, 17.385], [0.18, 7.436, 19.072], [2.066, 7.238, 20.787], [7.291, 1.81, 24.327], [9.05, 8.206, 24.758], [5.142, 3.77, 17.465], [7.375, 2.33, 19.053], [5.913, 10.4, 12.216], [2.751, 0.789, 16.774], [0.358, 6.404, 16.106], [0.228, 4.715, 19.37], [1.912, 5.444, 13.279], [5.792, 2.51, 15.595], [5.678, 6.517, 17.097], [5.559, 8.625, 18.64], [9.087, 0.261, 16.534], [5.474, 7.153, 20.568], [0.396, 4.483, 16.027], [7.506, 5.809, 17.008], [2.176, 1.904, 20.641], [1.968, 4.694, 17.506], [2.597, 1.928, 15.07], [3.672, 5.734, 14.063], [7.393, 0.77, 16.006], [5.264, 1.856, 20.36], [0.238, 2.24, 19.008], [6.598, 9.849, 10.659], [9.642, 10.308, 14.729], [4.538, 0.496, 16.418], [7.543, 7.402, 18.949]]}, "structure_after_r2SCAN": {"cell_angstrom": [10.5, 10.5, 30.0], "elements": "Si Si O O O Si O Si Si O O Si O O Si O O O O O O Si O O Si Si Si Si O O O Si O O O O Si O Si O O O O O Si O O O Si O O Si O Si O O Si O O O Si O Si O O O O O Si O Si O O O O Hf O Hf O Hf O O Hf O Hf Hf O O Hf O O O Hf O Hf O Hf O O O Hf O Hf O Hf Hf O Hf O O O O O O O O O O O O Hf O O O O Hf Hf O O Hf O O O Hf Hf Hf O Hf O O Hf O O O Te Te O O O La O La Te O Te Te O O O Te O O O O O O O", "tags": "01101100010001111011011010111101100111011111110010010011101000001100010021211111222212222112121221111122111221211121212122121212122221222111221111111111111111111111111", "positions_angstrom": [[5.265, 9.789, 6.297], [7.573, 5.749, 9.299], [3.03, 5.048, 19.285], [4.364, 3.748, 6.702], [8.742, 5.483, 10.402], [1.24, 6.719, 11.894], [2.082, 4.79, 7.353], [4.171, 7.804, 8.311], [0.012, 1.104, 7.024], [0.363, 8.653, 14.422], [4.382, 6.175, 8.03], [0.307, 8.926, 6.033], [2.952, 1.602, 7.507], [0.311, 2.795, 13.88], [9.183, 8.324, 11.512], [5.62, 3.346, 13.468], [6.904, 5.39, 12.456], [5.263, 8.869, 7.675], [10.317, 3.953, 11.653], [9.638, 9.709, 12.233], [6.665, 4.502, 8.823], [3.959, 8.201, 11.438], [1.738, 2.934, 9.23], [0.81, 10.486, 6.136], [-0.164, 10.008, 13.686], [8.231, 9.89, 6.27], [0.68, 7.972, 15.853], [6.599, 6.769, 11.721], [9.54, 5.054, 14.12], [1.151, 0.43, 13.49], [0.596, 0.721, 8.522], [6.825, 3.754, 12.538], [8.584, 4.677, 17.098], [3.448, 6.298, 5.661], [4.139, 8.991, 5.371], [7.716, 7.891, 12.105], [1.701, 1.959, 13.701], [6.749, 3.204, 10.984], [2.056, 1.378, 8.84], [2.439, 7.804, 11.858], [9.285, 8.302, 9.888], [4.258, 9.574, 12.214], [6.54, 6.698, 10.105], [4.875, 1.49, 11.8], [10.256, 4.913, 10.364], [2.502, 2.47, 12.365], [1.498, 8.148, 5.242], [10.365, 4.466, 8.829], [9.72, 3.757, 13.159], [6.758, 9.815, 5.611], [2.825, 8.132, 7.452], [5.73, 3.463, 9.761], [8.307, 6.558, 8.122], [2.994, 7.885, 5.844], [3.985, 8.148, 9.849], [2.93, 1.018, 10.155], [3.568, 2.186, 11.176], [8.932, 0.849, 6.661], [10.27, 7.281, 12.132], [9.318, 9.075, 5.343], [3.603, 5.219, 6.922], [0.397, 2.699, 6.914], [4.455, 2.186, 7.309], [5.073, 0.924, 6.472], [4.221, 3.578, 10.509], [1.082, 5.874, 10.534], [5.297, 2.321, 8.708], [10.45, 8.149, 7.451], [1.056, 3.74, 8.022], [5.057, 7.172, 12.09], [9.045, 8.014, 8.28], [8.076, 9.159, 7.702], [1.212, 6.314, 24.6], [2.595, 10.449, 18.793], [8.208, 6.314, 24.597], [8.236, 9.246, 19.268], [6.262, 5.01, 15.699], [2.929, 6.642, 20.57], [2.206, 7.227, 15.66], [6.45, 1.326, 20.492], [8.201, 3.504, 24.656], [1.206, 1.063, 24.606], [-0.541, 2.355, 24.234], [-0.537, 1.102, 22.651], [8.32, 3.93, 19.296], [8.214, 10.193, 23.137], [8.212, 1.065, 24.608], [-0.542, 3.828, 22.848], [2.96, 7.604, 24.232], [6.609, 10.581, 18.995], [2.666, 7.529, 18.608], [4.709, 8.754, 24.66], [6.481, 6.72, 20.534], [4.705, 1.063, 24.593], [1.024, 9.025, 19.134], [6.467, 1.096, 22.65], [1.21, 4.941, 23.129], [8.073, 5.207, 20.933], [8.181, 7.804, 20.882], [2.464, 2.495, 18.337], [4.921, 3.993, 19.312], [4.644, 10.481, 20.933], [8.205, 4.939, 23.131], [6.446, 6.35, 22.65], [-0.594, 6.661, 20.598], [2.902, 1.137, 20.555], [8.244, 3.111, 13.036], [4.703, 4.943, 23.133], [1.212, 3.506, 24.657], [8.228, 10.475, 20.98], [1.21, 8.756, 24.658], [8.171, 9.537, 17.041], [-0.51, 10.484, 19.028], [4.921, 5.19, 20.967], [6.464, 9.074, 22.848], [1.21, 10.379, 20.968], [4.705, 6.312, 24.611], [8.258, 2.476, 20.746], [2.948, 1.094, 22.645], [0.902, 9.018, 17.016], [4.71, 10.185, 23.129], [4.702, 3.504, 24.657], [1.228, 5.21, 21.024], [2.961, 9.07, 22.84], [3.25, 4.922, 15.282], [2.955, 2.354, 24.226], [1.11, 3.986, 19.335], [2.957, 3.818, 22.832], [6.547, 5.399, 18.75], [6.459, 7.603, 24.234], [-0.537, 9.074, 22.838], [-0.536, 6.351, 22.645], [6.452, 3.824, 22.838], [-0.512, 1.336, 20.519], [-0.538, 7.607, 24.228], [1.211, 10.192, 23.131], [2.964, 6.347, 22.649], [3.116, 5.83, 17.347], [-0.664, 7.923, 18.987], [1.217, 7.743, 20.734], [6.455, 2.357, 24.228], [8.215, 8.754, 24.66], [4.39, 4.253, 17.422], [6.561, 2.836, 18.971], [5.978, 10.521, 12.132], [2.346, 1.088, 17.08], [-0.348, 6.73, 16.108], [-0.541, 5.211, 19.26], [1.712, 5.798, 13.19], [5.108, 2.868, 15.593], [4.877, 7.008, 16.989], [4.769, 9.16, 18.529], [8.546, 0.711, 16.348], [4.659, 7.685, 20.471], [-0.338, 4.803, 16.059], [6.715, 6.297, 16.911], [1.299, 2.45, 20.713], [1.279, 4.979, 17.421], [2.626, 2.084, 15.028], [3.207, 6.388, 14.219], [6.918, 1.288, 15.729], [4.502, 2.413, 20.428], [-0.522, 2.744, 18.909], [6.522, 10.066, 10.502], [9.163, 10.668, 14.586], [4.15, 0.756, 16.861], [6.729, 7.918, 18.828]]}, "run_times": ["melt and quench of 2 cells with the learned potential PET-MAD, 64 runs (167 atoms): 2,096 to 5,328 s each on 4 vCPUs (AMD EPYC, Intel Xeon).", "r²SCAN relaxation, 128 runs (167 atoms): 142 to 1,165 s each on 16 vCPUs (AMD EPYC, Intel Xeon).", "HSE06 single point, 4 runs (167 atoms): 651 to 1,505 s each on 16 vCPUs (AMD EPYC, Intel Xeon)."]}